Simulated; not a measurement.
{"formula": "EuB2H6", "space_group": "C2/m", "property": "band gap", "method": {"name": "HSE06, without phonons or spin–orbit coupling", "program": "our DFT code", "known_error": "In our tests on three rock-salt chalcogenides of divalent europium, HSE06's gap was 1 to 1.5 eV narrower than the measured one, and we have no test on its other compounds."}, "notes": ["The least direct gap is taken within one spin.", "With divalent europium this gap depends on the code: VASP's is usually about 0.3 eV narrower than our DFT code's.", "HSE06 with spin–orbit coupling isn't set up here for magnets.", "Coordinates of k are in the reciprocal axes of the conventional cell.", "The remaining notes are on the crystal's structure and ground state.", "r²SCAN can make the volume of a compound of divalent Eu 5% too small.", "r²SCAN puts europium's filled 4f states too high, so the real gap may be much wider than r²SCAN's.", "r²SCAN can choose the wrong magnetic order, or give one to a crystal that really has none."], "structure": {"cell": {"a": 6.234, "b": 5.87, "c": 5.148, "beta": 125.49}, "sites": [["Eu", "2a", 0, 0, 0], ["B", "4i", 0.355, 0, 0.8063], ["H", "4i", 0.3907, 0, 0.5963], ["H", "8j", 0.2086, 0.1637, 0.7472]], "relaxed_in": "r²SCAN", "starting_structure": "a calculated one from the Alexandria database"}, "values": {"band_gap_eV": 2.79, "gap_type": "indirect", "valence_top_at": "zone-boundary point k = (0.5, 0.5, −0.5)", "conduction_bottom_at": "Γ", "least_direct_gap_eV": 2.89, "least_direct_gap_at": "Γ", "band_gap_with_spin_orbit_eV": null}, "ground_state": {"method": "r²SCAN", "program": "our DFT code", "energy_above_hull_meV_per_atom": 14, "band_gap_eV": 0.79, "magnetic_order": "ferromagnetic"}, "notes_on_the_results": {"notes": ["Both edges belong to the majority spin."]}, "run_times": {"this_property": ["Our DFT code, HSE06 single point with band energies (9 atoms, 100 k-points, bands at 4 k-points, spin-polarised): 11 s on 16 vCPUs (Intel Xeon)."]}}